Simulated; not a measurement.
{"formula": "Li2Co(CO3)2", "space_group": "P2_1/c", "property": "refractive index and optical absorption", "method": {"name": "r²SCAN+U by independent particles, moved to HSE06's gap, without excitons, local fields, phonons or spin–orbit coupling", "program": "dft", "known_error": "We have no test on magnets, and in our tests on 54 other crystals with direct gaps over 1.2 eV, it missed the refractive index measured below the gap by 3% on average."}, "notes": ["In a magnet one shift for all transitions is crude, and those within an ion's own shell, which colour many such crystals, are missing.", "The onsets share the error of HSE06's gap. In our tests on 44 magnetic insulators of 3d metals, HSE06 missed the measured gap, mostly an edge of absorption, by 0.7 eV on average, and was usually too wide.", "Coordinates of k are in the reciprocal axes of the conventional cell.", "The remaining notes are on the crystal's structure and ground state.", "In our tests on oxides, the gap in r²SCAN with a U missed measured ones by 0.5 eV on average, and was about as often too wide as too narrow.", "r²SCAN+U can choose the wrong magnetic order, or give one to a crystal that really has none."], "caution": "Some of these results are doubtful; see the notes after them.", "structure": {"cell": {"a": 5.146, "b": 7.249, "c": 8.019, "beta": 111}, "sites": [["Li", "4e", 0.4472, 0.1546, 0.8556], ["Co", "2a", 0, 0, 0], ["C", "4e", 0.1202, 0.6982, 0.2781], ["O", "4e", 0.1261, 0.2015, 0.218], ["O", "4e", 0.201, 0.7002, 0.6765], ["O", "4e", 0.2947, 0.5836, 0.3855]], "relaxed_in": "r²SCAN+U (U = 2.3 eV on Co)", "starting_structure": "a calculated one from the Materials Project"}, "values": {"refractive_index_at_long_wavelengths": 1.53, "electronic_permittivity": 2.34, "refractive_index_at_589_nm": 1.55, "refractive_index_at_589_nm_by_polarisation": {"along b": 1.52, "at 43° from c": 1.52, "at 22° from a": 1.6}, "birefringence_at_long_wavelengths": 0.077, "birefringence_at_589_nm": 0.08, "abbe_number": 52, "onset_of_direct_absorption_at_1_per_μm_eV": 5.88, "onset_above_band_gap_eV": 1.01, "onset_of_direct_absorption_at_10_per_μm_eV": 6.16, "direct_absorption_at_589_nm_per_μm": 0, "efficiency_of_an_ideal_solar_cell_0.5_μm_thick_by_direct_absorption_percent": 0.0}, "ground_state": {"method": "r²SCAN+U", "program": "dft", "energy_above_hull_meV_per_atom": 54, "magnetic_order": "antiferromagnetic"}, "notes_on_the_results": {"notes": ["Every transition is moved up by 1.21 eV, which makes the least direct gap 4.89 eV, as in HSE06. The band gap in HSE06 is 4.87 eV, and without phonons nothing is absorbed between the two.", "The transition across r²SCAN+U's least direct gap, at the zone-boundary point k = (0, 0.5, 0), is forbidden or nearly so: its Kane energy 2|p|²/m is under 0.01 eV. No transition at that point up to 3.0 eV higher has a mean Kane energy of 1 eV.", "Direct absorption that is under 1 per μm, but can still matter in a thick piece, begins at the least direct gap of 4.89 eV.", "Some polarisation reaches 1 per μm at 5.16 eV, but from 5.19 to 5.87 eV none does, and only at 5.94 eV do they all. The first polarisation lies along b and the last nearly perpendicular to the bc plane, 90° apart. In between, the strongest absorption falls back to 0.00 per μm, at 5.36 eV.", "Up to 12 eV, the mean ε₂, smoothed by 0.1 eV, has peaks of 0.55 at 6.3 eV, 1.0 at 7.0 eV and 4.1 at 9.2 eV.", "A weaker band lies below the main absorption, and the onset at 1 per μm may be either's.", "The remaining notes are on the crystal's structure and ground state.", "The crystal's relaxation moved far from the starting structure.", "Another structure of this formula, one from the Materials Project in space group Fdd2, lies 12 meV per atom below the crystal."]}, "run_times": {"this_property": ["HSE06 single point with band energies (22 atoms, 24 k-points, bands at 4 k-points, spin-polarised): 70 s on 16 vCPUs (Intel Xeon).", "r²SCAN+U single point with independent-particle optics (22 atoms, 144 k-points, 72-point k-mesh for the optics, 140 bands, k·p interpolation between the k-points, spin-polarised): 92 s on 16 vCPUs (Intel Xeon).", "r²SCAN+U single point with independent-particle optics (22 atoms, 144 k-points, 1 k-point for the optics, 47 empty bands, spin-polarised): 2.9 min on 16 vCPUs (Intel Xeon).", "Together these used 90 vCPU-minutes."]}}